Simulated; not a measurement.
{"formula": "Ca2MgPt2In3", "space_group": "Cm", "property": "orbital make-up of the electronic states", "method": {"name": "r²SCAN, with Löwdin's projections of the states", "program": "our DFT code", "known_error": "In our tests on 61 crystals, our DFT code and VASP agreed within 0.05 eV on a centre and 1 point on a share nine times in ten, but another choice of orbitals often changes a share by 10 to 60% of itself, and typically moves a centre by 0.1 eV, or by 0.3 for an early metal's d and 0.7 for a metal's p."}, "notes": ["Our DFT code projects the states on free atoms' orbitals, made orthogonal by Löwdin's method, and our own script averages over energy, so counts and shares are approximate.", "A shell's centre is the mean energy of the middle 80% of its filled states, over all its element's atoms, and its marks are the means around their 10% and 90% points. Its count includes its share of the bonds, so a formally empty shell has one too.", "Energies are from the Fermi level, and states are counted down to −12 eV, or −17 for In 5s and In 5p. A shell may have gaps between its marks, so its centre is a mean and needn't be a level. Weight in a distant band can pull a mark far out, and the centre too.", "Densities of states are of both spins, and are converged to about 5%, except beside narrow peaks and in dips. Those at the Fermi level are averaged over about 0.1 eV, so beside a steep edge they take in its tail.", "The rest of the states lies in shells that aren't named, such as most elements' outer s, or in no orbital, as between the atoms. Most metals' empty p shells aren't projected on, so their neighbours' counts and shares take in part of that weight.", "The empty d shell of Ca is projected on for the shares, and not for the counts.", "The d shell of Ca is wide enough to take in part of the neighbours' states, so its weight at the Fermi level can be too high.", "These states are calculated without spin–orbit coupling, which would split In 5p and Pt 5d."], "structure": {"cell": {"a": 10.361, "b": 4.353, "c": 8.013, "beta": 90.28}, "sites": [["Ca", "2a", 0, 0, 0], ["Ca", "2a", 0.1272, 0, 0.4989], ["Mg", "2a", 0.4061, 0, 0.3039], ["Pt", "2a", 0.2865, 0, 0.9976], ["Pt", "2a", 0.843, 0, 0.4976], ["In", "2a", 0.4196, 0, 0.6931], ["In", "2a", 0.7095, 0, 0.1986], ["In", "2a", 0.711, 0, 0.8024]], "relaxed_in": "r²SCAN", "starting_structure": "a calculated one from the Open Quantum Materials Database"}, "values": {"filled_shells": {"Pt 5d": {"electrons_per_atom": 9.2, "centre_eV": -3.29, "lower_mark_eV": -4.3, "upper_mark_eV": -2.2}, "In 5s": {"electrons_per_atom": 1.3, "centre_eV": -5.71, "lower_mark_eV": -8.2, "upper_mark_eV": -1.5}, "In 5p": {"electrons_per_atom": 2.6, "centre_eV": -2.72, "lower_mark_eV": -6.1, "upper_mark_eV": -0.4}}, "states_at_the_fermi_level_per_eV_per_atom": 0.44, "mean_states_per_eV_per_atom_in_ranges_from_the_fermi_level": {"−1.5 to 0 eV": 0.42, "−0.3 to 0 eV": 0.41, "0 to 0.3 eV": 0.4, "0 to 1.5 eV": 0.35}, "shares_at_the_fermi_level_percent": {"In 5p": 49, "Ca 3d": 18, "Pt 5d": 11, "In 5s": 5, "the rest": 17}, "states_at_the_fermi_level_per_eV_per_atom_of_its_element": {"Ca 3d": 0.33, "Pt 5d": 0.19, "In 5s": 0.057, "In 5p": 0.58}}, "ground_state": {"method": "r²SCAN", "program": "our DFT code", "energy_above_hull_meV_per_atom": 3, "magnetic_order": "none"}, "notes_on_the_results": {"notes": ["Within 1.5 eV of the Fermi level the density of states, per eV and atom and averaged over about 0.1 eV, is highest (0.55) at −0.75 eV. Within 1.5 eV of the Fermi level it is lowest (0.19) at the upper end of that range."]}, "run_times": {"this_property": ["Our DFT code, r²SCAN single point with density of states, 2 runs (8 atoms, 405 k-points, 2,048-point k-mesh for the density of states): 63 to 65 s each on 16 vCPUs (AMD EPYC).", "Of these, the runs added for the analysis of the shells (methods run: r²SCAN) used 17 vCPU-minutes.", "Of these, the runs added for the analysis of the Fermi level (methods run: r²SCAN) used 17 vCPU-minutes.", "A calculation may also rest on runs that weren't added for it."]}}